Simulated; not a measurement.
{"formula": "TiCo", "space_group": "Pm-3m", "property": "the elastic constants, and the bulk, shear and Young's moduli, in a hybrid", "method": {"name": "small strains in a hybrid, starting from the crystal as relaxed in r²SCAN0", "program": "dft", "run_in": "r²SCAN0", "in_general": "The crystal is strained slightly along each independent direction, in the hybrid that relaxed it and its own magnetic order. Each cell's atoms are relaxed on a coarse k-mesh, and r²SCAN's change of stress on a fine one corrects for that, except in a magnetic or correlated insulator, or where a strain nearly closes r²SCAN's gap. The moduli are Hill's means at 0 K. The DFT code relaxes the crystal and each strained cell's atoms, and gives the stresses. Our own scripts combine them and fit the constants.", "caveats": ["Those differ slightly, which adds to the error of any difference between the runs, and can by itself fail a check."]}, "caution": "Some of these results are doubtful; see the notes after them.", "values": {"bulk_modulus_in_GPa": 152, "shear_modulus_in_GPa": 115, "Young's_modulus_in_GPa": 276}, "structure": {"cell": {"a": 3.025}, "sites": [["Ti", "1a", 0, 0, 0], ["Co", "1b", 0.5, 0.5, 0.5]], "relaxed_in": "r²SCAN0", "starting_structure": "a calculated one from the Materials Project"}, "notes_on_the_results": {"notes": ["The DFT code strained the relaxed crystal in r²SCAN0. Its largest moment is 1.91 μB. Its stresses are corrected for a coarse k-mesh by runs of r²SCAN. r²SCAN has next to no gap there, so a second coarse mesh checks that correction. With unscreened exchange a metal's shear constants may be further off. HSE06 is poor for d metals. In a magnetic alloy or element, r²SCAN0 has several states of the d orbitals, and one of lower symmetry may lie below this one. In our tests in HSE06 one did in four of eight such metals, by 0.04 to 0.21 eV per atom.", "Elastic constants in GPa (atoms relaxed under strains of about 2%): C₁₁ = 290, C₁₂ = 83.3, C₄₄ = 124.", "A polycrystal, by Hill's mean: bulk modulus 152 GPa, shear modulus 115 GPa, Young's modulus 276 GPa, Poisson's ratio 0.20.", "With 2,000 k-points on the coarse mesh in place of 1,458, the bulk and shear moduli are 151 and 105 GPa, and single strains' stiffnesses move by up to 17%.", "Held at r²SCAN0's lattice and not its own, and with its atoms relaxed, r²SCAN gives a bulk modulus of 136 GPa and a shear modulus of 85.3 GPa."], "on_the_method": {"caveats": ["The DFT code strained the relaxed crystal in r²SCAN0. Its largest moment is 1.91 μB. Its stresses are corrected for a coarse k-mesh by runs of r²SCAN.", "With 2,000 k-points on the coarse mesh in place of 1,458, the bulk and shear moduli are 151 and 105 GPa, and single strains' stiffnesses move by up to 17%.", "r²SCAN has next to no gap there, so a second coarse mesh checks that correction. With unscreened exchange a metal's shear constants may be further off. HSE06 is poor for d metals. In a magnetic alloy or element, r²SCAN0 has several states of the d orbitals, and one of lower symmetry may lie below this one. In our tests in HSE06 one did in four of eight such metals, by 0.04 to 0.21 eV per atom."]}}, "run_times": {"this_calculation": ["r²SCAN relaxation in a fixed cell for the elastic constants, 3 runs (2 atoms, 27×27×27 k-mesh, spin-polarised, 1 step): 20 to 99 s each on 16 vCPUs (Intel Xeon), summing to 3.1 min.", "r²SCAN0 relaxation in a fixed cell for the elastic constants, 3 runs (2 atoms, 1,458 k-points, spin-polarised, 1 step): 2.1 to 5.2 min each on 16 vCPUs (Intel Xeon), summing to 12 min.", "r²SCAN single point for the elastic constants, 5 runs (2 atoms, spin-polarised): from 5 s (1,458 k-points) to 9 s (2,000 k-points) on 4 vCPUs (AMD EPYC), summing to 39 s.", "r²SCAN single point for the elastic constants (2 atoms, 27×27×27 k-mesh, spin-polarised): 15 s on 4 vCPUs (AMD EPYC).", "r²SCAN single point for the elastic constants, 2 runs (2 atoms, 27×27×27 k-mesh, spin-polarised): 49 to 72 s each on 16 vCPUs (Intel Xeon).", "r²SCAN0 single point for the elastic constants, 2 runs (2 atoms, 2,000 k-points, spin-polarised): 5.2 to 13 min each on 16 vCPUs.", "Together these used 9.4 vCPU-hours."]}}